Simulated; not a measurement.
{"formula": "Fr2HgTe2", "space_group": "C2/m", "property": "refractive index and optical absorption", "method": {"name": "r²SCAN+rVV10 by independent particles, moved to HSE06's gap, without excitons, local fields, phonons or spin–orbit coupling", "program": "dft", "known_error": "In our tests on 54 crystals with direct gaps over 1.2 eV, it missed the refractive index measured below the gap by 3% on average, while Abbe numbers were about a quarter too high, and absorption near the edge was often only half the measured."}, "notes": ["If p, d or f levels of Hg and Te form a band edge, spin–orbit coupling mixes them, which can shrink the spread between polarisations.", "The onsets share the error of HSE06's gap. In our tests on 150 semiconductors to which it gave 1 to 4 eV, HSE06 missed the measured gap by 0.3 eV on average, and was up to about 1 eV too narrow in ionic ones.", "The remaining notes are on the crystal's structure and ground state.", "Nearly all the compounds of Fr from which the hull is built are copies of like elements' compounds, so a missing competing phase is likelier than usual.", "The gap in r²SCAN+rVV10 is typically 20 to 30% too narrow, by our tests.", "With spin–orbit coupling a gap in r²SCAN+rVV10 is usually too narrow, so it needn't be nearer the real one than the gap without."], "caution": "Some of these results are doubtful; see the notes after them.", "structure": {"cell": {"a": 16.404, "b": 6.278, "c": 4.893, "beta": 105.68}, "sites": [["Fr", "4i", 0.3448, 0, 0.0953], ["Hg", "2a", 0, 0, 0], ["Te", "4i", 0.1422, 0, 0.4034]], "relaxed_in": "r²SCAN+rVV10", "starting_structure": "a guess, made by putting other elements into another crystal's structure, with its cell estimated from like compounds, by learned potentials and a fit to DFT's volumes"}, "values": {"refractive_index_at_long_wavelengths": 2.25, "electronic_permittivity": 5.04, "refractive_index_at_589_nm": 2.47, "refractive_index_at_589_nm_by_polarisation": {"along b": 2.17, "at 29° from c": 2.26, "at 45° from a": 2.91}, "birefringence_at_long_wavelengths": 0.548, "birefringence_at_589_nm": 0.745, "abbe_number": null, "onset_of_direct_absorption_at_1_per_μm_eV": 2.56, "onset_above_band_gap_eV": 0.3, "onset_of_direct_absorption_at_10_per_μm_eV": 3.05, "direct_absorption_at_589_nm_per_μm": 0, "efficiency_of_an_ideal_solar_cell_0.5_μm_thick_by_direct_absorption_percent": 10.7}, "ground_state": {"method": "r²SCAN+rVV10", "program": "dft", "energy_above_hull_meV_per_atom": 1, "magnetic_order": "none"}, "notes_on_the_results": {"notes": ["Every transition is moved up by 0.41 eV, which makes the least direct gap 2.37 eV, as in HSE06. The band gap in HSE06 is 2.26 eV, and without phonons nothing is absorbed between the two.", "The transition across r²SCAN+rVV10's least direct gap, at Γ, is allowed: its Kane energy 2|p|²/m is 1.09 eV, as a mean over polarisations.", "Some polarisation reaches 1 per μm at 2.39 eV, and at 2.88 eV all of them do, a spread of 0.49 eV. The first polarisation lies at 34° from c and the last at 36° from c, 70° apart.", "Up to 9 eV, the mean ε₂, smoothed by 0.1 eV, has peaks of 11 at 4.5 eV and 4.7 at 6.9 eV.", "The mean index rises by 0.2394 from 656 to 486 nm, for an Abbe number of 6.1, which doesn't count, since the crystal absorbs at or near those wavelengths.", "Sunlight (AM1.5G) offers 9.5 mA/cm² above the band gap of 2.26 eV, of which a film 500 nm thick on a mirror, with no reflection at its front, absorbs 6.0 by direct transitions. With only the radiative loss of a perfect absorber with that gap, a film's efficiency would be 10.7%.", "Spin–orbit coupling, which is left out, narrows the least direct gap by 0.16 eV, and may move the onsets by as much.", "The remaining notes are on the crystal's structure and ground state.", "The crystal's relaxation moved far from the starting structure."]}, "run_times": {"this_property": ["HSE06 single point with band energies (5 atoms, 48 k-points, bands at 5 k-points): 17 s on 16 vCPUs (Intel Xeon).", "r²SCAN+rVV10 single point with independent-particle optics, 2 runs (5 atoms, 75 k-points): 88 s (1 k-point for the optics, 13 empty bands) and 8.4 min (40 empty bands, k·p interpolation between the k-points) on 4 vCPUs (Intel Xeon).", "Together these used 44 vCPU-minutes."]}}